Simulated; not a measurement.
{"formula": "Y2InAl2", "space_group": "Cmmm", "property": "plasma frequency and Fermi velocity", "method": {"name": "r²SCAN", "program": "The DFT code and BoltzTraP2 26.3.1", "known_error": "In our tests on 28 metals, its plasma frequencies missed the measured ones by 13% in the median and were mostly too high, most of all in the magnets Fe and FeSn, at 1.7 and 2.6 times the measured."}, "notes": ["BoltzTraP2 interpolated the bands from 760 irreducible k-points. The sums over the Fermi surface are at 300 K, without spin–orbit coupling. The plasma frequency is Drude's, unscreened. All electrons are taken to have one mean free path λ, which isn't calculated. Correlations that make electrons heavier are left out."], "values": {"plasma_frequency_eV": 3.48, "rms_fermi_velocity_1e5_m_per_s": 4.58, "resistivity_times_mean_free_path_1e-16_ohm_m2": 21.3, "lowest_plasma_frequency_eV": 3.06, "highest_plasma_frequency_eV": 4.2, "resistivity_times_mean_free_path_along_best_axis_1e-16_ohm_m2": 18.1, "resistivity_times_mean_free_path_along_worst_axis_1e-16_ohm_m2": 23.9}, "structure": {"cell": {"a": 4.522, "b": 14.492, "c": 3.522}, "sites": [["Y", "4i", 0, 0.1216, 0], ["In", "2c", 0.5, 0, 0.5], ["Al", "4j", 0, 0.2974, 0.5]], "relaxed_in": "r²SCAN", "starting_structure": "a calculated one from the Alexandria database"}, "ground_state": {"method": "r²SCAN", "program": "dft", "energy_above_hull_meV_per_atom": 28, "magnetic_order": "none"}, "notes_on_the_results": {"notes": ["The plasma frequency is 4.20 eV along c, 3.06 along b and 3.06 along a, with a root mean square of 3.48. On their own k-mesh, these sums have 0.51 states per eV and atom at the Fermi level.", "The resistivity times λ is 18.1 × 10⁻¹⁶ Ω m² along c, 22.7 along a and 23.9 along b, with a harmonic mean of 21.3."]}, "run_times": {"this_property": ["r²SCAN single point with band energies, 4 runs (5 atoms, 384 k-points): from 11 s (bands at 124 k-points) to 14 s (bands at 320 k-points) on 4 vCPUs (AMD EPYC), summing to 51 s.", "r²SCAN single point with band energies (5 atoms, 384 k-points, bands at 760 k-points): 7 s on 16 vCPUs (AMD EPYC).", "BoltzTraP2, band interpolation and Boltzmann transport, 3 runs (5 atoms, 4 bands): from 7 s (124 irreducible k-points) to 10 s (760 irreducible k-points) on 4 vCPUs (AMD EPYC), summing to 26 s.", "Together these used 7.0 vCPU-minutes."]}}